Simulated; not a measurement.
{"what": "Modifying a surface, as before an etch: N replaced by O, on bare HfN(100)", "coverage": "4 exchanges in the cell, which is 4.9 per nm², or 1/2 for each (1×1) cell of the unreconstructed face", "series": "The coverage changes, through 1, 2, 4, 6 and 8 in the cell.", "method": "Plane-wave PAW DFT in our DFT code, with a smooth cutoff centred on 570 eV, a shifted 4×4 mesh, a dipole correction, and Gaussian smearing of 0.2 eV, extrapolated to zero. Slabs and gases were relaxed in r²SCAN+rVV10. RPBE and rev-vdW-DF2 are single points on the r²SCAN+rVV10 structures and lattice, and of those only rev-vdW-DF2 has dispersion. The cell keeps the untreated lattice, so a modified layer can be strained. Energies have no zero-point, thermal or spin–orbit terms, and none is a barrier. Each slab's energy had a search for lower electronic states, spin-polarised ones included. Each gas is the lowest of a few shapes, in each functional's own lowest spin, which needn't be the measured ground state.", "starting_surface": "Hf₃₂N₃₂, over 81.5 Å². The slab was cut from the bulk crystal, with 4 atomic layers. The lowest 2 are held at the bulk's places.", "search": "Basin hopping with short anneals, on the learned potentials PET-MAD-XS and PET-MAD-S (1.6), which have no spin, tried 9,481 structures, with the added atoms on the surface, in its bonds and beneath it. The surface's own atoms could move, but none was added or lost beyond the exchange, which fixes only the net composition. A structure didn't count if a molecule had come off, if two like added atoms had bonded, if one lay among the held atoms, or if it stood over 6 Å above the starting top. DFT calculated 16 of them and relaxed 4, with PET-MAD-S choosing the optimiser's steps. DFT ranked them without spin, apart from the few that had a search for lower states. The lowest in this cell needn't be the real surface's form, nor one that it can reach.", "known_errors": "This surface's values haven't been checked against measurements. On elemental metals, r²SCAN+rVV10 overbound 14 measured adatoms by a mean 12% of their bonds (0.41 eV), and RPBE erred by 5%. Against nine measured enthalpies of reactions among main-group gases, the bare electronic energies were off by a mean 2% (0.16 eV) in r²SCAN+rVV10, 8% in RPBE, 5% in rev-vdW-DF2 and 2% in HSE06. Against four of tungsten's fluorides, which also lack spin–orbit coupling, r²SCAN+rVV10 overbound by a mean 7% (0.9 eV). Removal energies haven't been checked against measurements, and aren't etch rates. They can jump by several eV between coverages, with how well the hole heals. Of about 1,600 whose remaining atoms another calculation also reached, a fifth were over 10% lower with the rest in its lowest known form. RPBE's removal energies can be far below the others'. In one test each on Si, TiN and HfO₂, relaxing the slabs in RPBE at its own volume raised them by 1, 5 and 19% (up to 0.65 eV), which closed under a fifth of that difference. A second search, twice as hard and from another seed, ended over 0.05 eV a cell above or below the first in 3 of 78 plain overlayers, and in 33 of 76 rebuilt layers. Those 33 differed by a median 3% of the mean reaction energy (0.04 eV), and four by over 10%. On the same structures and one k-point, VASP differed from our DFT code by a mean 0.7% in both 173 reaction energies (0.01 eV) and 100 removal energies (0.03 eV).", "doubts": ["Some of these results are doubtful; see the notes after them."], "lowest_structure_in_r²SCAN+rVV10": "The added atoms lie on the surface, and break none of its back bonds.", "reaction_energies_eV (negative is downhill)": [{"reaction": "N(surface) + H₂O(g) + 1/2 H₂(g) → O(surface) + NH₃(g)", "mean_from_the_starting_surface": {"r²SCAN+rVV10": -0.08, "RPBE": -0.09, "rev-vdW-DF2": 0.06}, "methods_on_its_sign": "they disagree", "mean_from_2_to_4_in_the_cell": {"r²SCAN+rVV10": -0.22, "RPBE": -0.35, "rev-vdW-DF2": 0.06}}, {"reaction": "N(surface) + 1/2 O₂(g) → O(surface) + 1/2 N₂(g)", "mean_from_the_starting_surface": {"r²SCAN+rVV10": -1.57, "RPBE": -1.65, "rev-vdW-DF2": -1.52}, "methods_on_its_sign": "they agree"}], "taking_off_an_atom": {"about": "The energy to take one atom of the surface into the gas, alone or with ligands from within 5 Å. PET-MAD-S ranked up to 12 unlike atoms that have enough within that reach, mostly with only their own and the nearest others, and DFT relaxed what the easiest of those left behind. That had no further search, so each value is an upper bound on its reaction's energy in this cell. A lone atom was taken from a modified site. Bonds and moves are net changes, since a like atom can drop into the hole. Only these products were tried.", "from_this_surface": [{"leaves_as": "Hf(g)", "its_unpaired_electrons_in_r²SCAN+rVV10": 2, "energy_eV": {"r²SCAN+rVV10": 7.94, "RPBE": 6.73, "rev-vdW-DF2": 7.94}, "methods_on_the_sign": "they agree", "bonds_cut": {"Hf–N": 4, "Hf–O": 1}, "atoms_tried": 7, "largest_move_of_the_rest_Å": 0.24, "doubts": ["Some of these results are doubtful; see the notes after them."], "notes_on_the_results": {"doubts": ["It's magnetic in r²SCAN+rVV10 (1.0 μB over all atoms) but hardly or not at all in RPBE, so that may be r²SCAN's known excess of magnetism."]}}, {"leaves_as": "HfO₂(g)", "its_unpaired_electrons_in_r²SCAN+rVV10": 0, "energy_eV": {"r²SCAN+rVV10": 10.19, "RPBE": 7.65, "rev-vdW-DF2": 9.45}, "methods_on_the_sign": "they agree", "bonds_cut": {"Hf–N": 3, "Hf–O": 5}, "its_ligands": "It had 2 of its 2 ligands already.", "atoms_tried": 9, "largest_move_of_the_rest_Å": 0.3, "doubts": ["Some of these results are doubtful; see the notes after them."], "notes_on_the_results": {"doubts": ["It's magnetic in r²SCAN+rVV10 (0.9 μB over all atoms) but hardly or not at all in RPBE, so that may be r²SCAN's known excess of magnetism."]}}, {"leaves_as": "NO(g)", "its_unpaired_electrons_in_r²SCAN+rVV10": 1, "energy_eV": {"r²SCAN+rVV10": 10.46, "RPBE": 8.59, "rev-vdW-DF2": 10.0}, "methods_on_the_sign": "they agree", "bonds_cut": {"Hf–O": 5, "Hf–N": 5}, "its_ligands": "It had none of its 1 ligand, and took 1 from other atoms.", "atoms_tried": 5, "largest_move_of_the_rest_Å": 0.25, "doubts": ["Some of these results are doubtful; see the notes after them."], "notes_on_the_results": {"doubts": ["It's magnetic in r²SCAN+rVV10 (0.8 μB over all atoms) but hardly or not at all in RPBE, so that may be r²SCAN's known excess of magnetism."]}}], "from_the_starting_surface": [{"leaves_as": "Hf(g)", "its_unpaired_electrons_in_r²SCAN+rVV10": 2, "energy_eV": {"r²SCAN+rVV10": 8.68, "RPBE": 7.59, "rev-vdW-DF2": 8.72}, "methods_on_the_sign": "they agree", "bonds_cut": {"Hf–N": 5}, "atoms_tried": 1, "largest_move_of_the_rest_Å": 0.16}]}, "the_modified_layer": {"about": "All in r²SCAN+rVV10, as means over each group. For the surface's own atoms, two numbers are the values before and after the modification. Bonds are judged by distance. A back bond joins two of the starting surface's atoms, other than H and terminal groups, and counts as broken once it's 25% longer or another atom has gone into it. ICOHP (more negative for a stronger covalent bond, and not a bond energy) and the bond order ICOBI come from our DFT code's own, still provisional projection, and compare only between bonds of the same elements. Bader's charges are left out where their basins are in doubt. Löwdin's depend on the projection, and show only trends.", "added_atoms": [{"atoms": "2 O, bonded to 5 Hf", "height_over_those_Å": 0.34, "Bader_charge_e": -1.46, "Löwdin_charge_e": -0.68, "O–Hf": {"length_Å": 2.288, "range_Å": [2.14, 2.48], "ICOHP_eV": -3.05, "ICOBI": 0.35}}, {"atoms": "2 O, bonded to 2 Hf", "height_over_those_Å": 1.24, "Bader_charge_e": -1.26, "Löwdin_charge_e": -0.64, "O–Hf": {"length_Å": 1.982, "ICOHP_eV": -6.8, "ICOBI": 0.93}}], "lowest_and_highest_added_atom_over_the_starting_top_Å": [-0.26, 1.24], "mean_distance_to_the_nearest_like_added_atom_Å": {"O": 2.52}, "the_surface's_atoms": [{"atoms": "6 Hf, bonded to 1 O of the added atoms", "rise_Å": -0.04, "Bader_charge_e": [2.01, 1.97], "change_of_Löwdin_charge_e": 0.02, "back_bonds_an_atom": {"before": 5.3, "kept": 4.2, "lost_in_the_exchange": 1.2}, "kept_back_bonds": {"to": "N", "length_Å": [2.242, 2.231], "ICOHP_eV": [-3.89, -4.04], "ICOBI": [0.534, 0.562]}}, {"atoms": "4 Hf, bonded to 2 O of the added atoms", "rise_Å": 0.15, "Bader_charge_e": [2.04, 1.85], "change_of_Löwdin_charge_e": 0.03, "back_bonds_an_atom": {"before": 5.0, "kept": 2.8, "lost_in_the_exchange": 2.2, "new": {"Hf": 0.2}}, "kept_back_bonds": {"to": "N", "length_Å": [2.23, 2.276], "ICOHP_eV": [-4.12, -3.7], "ICOBI": [0.593, 0.531]}}], "broken_back_bonds_in_the_cell": 0, "the_cell's_net_and_summed_absolute_moments_μB": {"after": [0.64, 0.6], "note": "0.6 of that last sum lies on the held atoms at the slab's back, and not in the modified layer."}}, "levels_eV": {"work_function_before_and_after": {"r²SCAN+rVV10": [2.45, 3.22], "RPBE": [2.22, 3.03], "rev-vdW-DF2": [2.84, 3.57]}, "its_change": {"r²SCAN+rVV10": 0.77, "RPBE": 0.81, "rev-vdW-DF2": 0.73}}, "other_structures": {"others_that_r²SCAN+rVV10_relaxed_to_within_0.01_to_0.2_eV_a_cell": 2, "some_with_other_sites_or_bonds (which needn't be the next lowest)": [{"r²SCAN+rVV10_energy_above_this_one_eV_a_cell": 0.17, "added_atoms": "3 O bonded to 5 Hf; 1 O bonded to 2 Hf. Broken bonds of the surface's own: 0."}, {"r²SCAN+rVV10_energy_above_this_one_eV_a_cell": 0.31, "added_atoms": "2 O bonded to 2 Hf; 1 O bonded to 5 Hf; 1 O bonded to 5 Hf, with at least one of those over 0.6 Å above it. Broken bonds of the surface's own: 1."}]}, "structure": {"about": "Relaxed in r²SCAN+rVV10, in Cartesian Å, and without its 32 deepest atoms.", "cell": [[9.03, 0.0, 0.0], [0.0, 9.03, 0.0], [0.0, 0.0, 26.0]], "added": ["O 5.78 8.03 10.08", "O 7.78 1.01 10.07", "O 4.34 6.52 8.68", "O 0.17 2.45 8.59"], "others": ["N 4.57 2.20 8.94", "Hf 4.50 8.98 8.88", "N 8.97 6.83 8.87", "N 2.22 9.02 8.87", "Hf 8.98 0.03 8.83", "Hf 6.77 2.17 8.83", "N 2.25 4.51 8.82", "Hf 6.70 6.84 8.81", "N 6.79 4.50 8.79", "Hf 4.48 4.38 8.66", "Hf 0.02 4.63 8.65", "Hf 2.18 6.79 8.65", "Hf 2.38 2.22 8.64", "N 9.02 4.52 6.55", "N 6.80 2.30 6.55", "N 0.03 0.02 6.55", "Hf 6.76 9.02 6.54", "N 4.52 4.52 6.54", "N 6.78 6.72 6.53", "Hf 6.75 4.51 6.53", "N 2.22 6.74 6.53", "Hf 2.29 0.00 6.52", "N 2.22 2.28 6.52", "Hf 4.55 2.20 6.51", "Hf 8.98 6.83 6.51", "Hf 2.27 4.50 6.50", "Hf 4.53 6.86 6.49", "Hf 9.00 2.21 6.45"]}, "notes_on_the_results": {"doubts": ["It's magnetic in r²SCAN+rVV10 (0.6 μB over all atoms) but hardly or not at all in RPBE, so that may be r²SCAN's known excess of magnetism."]}, "run_times": ["r²SCAN+rVV10 relaxation of the starting surface in our DFT code, with other functionals' single points (64 atoms): 7,246 s on 16 vCPUs (Intel Xeon).", "r²SCAN+rVV10 relaxations of a gas in our DFT code, with other functionals' single points, 8 runs (1 to 4 atoms): 29 to 1,340 s each on 8 vCPUs (AMD EPYC, AMD EPYC 9755, Intel Xeon).", "relaxations with the treatment undone, on the learned potential PET-MAD-S (1.6): 67 s on 32 vCPUs (AMD EPYC 9755).", "r²SCAN+rVV10 relaxations of the surfaces that products leave behind, in our DFT code, with other functionals' single points, 2 runs (61 to 63 atoms): 1,274 to 15,890 s each on 32 vCPUs (AMD EPYC, Intel Xeon 6975P-C).", "basin hopping on the learned potentials PET-MAD-XS and PET-MAD-S (1.6), 2 runs (64 atoms): 599 to 907 s each on 16 vCPUs (AMD EPYC).", "r²SCAN+rVV10 relaxations of a coverage's candidates in our DFT code, with other functionals' single points (64 atoms): 7,158 s on 32 vCPUs (Intel Xeon)."]}